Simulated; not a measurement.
{"series": "A molecule breaks one of a surface atom's bonds (the etchant: HF; the surface: amorphous SiO₂ with 4.1 Si–CH₃ per nm²; the site: 2; the bond: to CH₃; the atom's end groups: (CH₃)₂; the atom's bonds to the solid: 2)", "what_changes": "the proton's relay", "about": "These values are gathered from the members' own records, and the series may have further members that aren't given here. A pair of members is compared in the methods that have both. The methods disagree on it if two put it in opposite orders, each by more than any stated margin, and it's otherwise too close to tell if one is within that margin. Signs are counted likewise. A percentage is null where the mean size is within the margin. Agreement between methods doesn't show that they're right.", "quantities": [{"quantity": "the barrier from the lowest earlier minimum on the surface to the saddle, in eV", "methods_and_checks": ["Plane-wave PAW DFT on slabs in VASP 6.6.1, with no zero-point terms. A learned potential proposed the structures, r²SCAN+rVV10 converged them, and any other method is a single point on those. Where 17 saddles from the same search were set against experiments, mostly for small molecules on silicon and metals, r²SCAN+rVV10's energy from the gas was off by 0.38 eV on average (70% of their mean size), and too low in 16. Against seven measured activation energies of eliminations from silanes, halodisilanes and germanes in the gas, r²SCAN+rVV10 with zero-point terms was off by 0.18 eV on average (8%), and missed our mark on the changes between like reactions (0.28 eV off, or about 100% of their mean size). On those molecules ωB97M-V (7%) and CCSD(T) (5%) met our marks. The highest step of one atom's removal didn't predict the measured activation energies of eight whole etches of Si and SiO₂, and missed our mark. Three of those, all by halogens or their atoms, had a stage for which no path to a stable product was found, and the other five were off by 0.8 eV on average (about 80%). These checks, and any counts of repeated searches, are from calculations in our DFT code, another code. The quickest 26 of 28 steps that were searched afresh in both codes had the same sort of outcome, though in one a search found only a part of the path. Their r²SCAN+rVV10 barriers and other energies differed by a mean 0.018 eV (under 2%), and by at most 0.05 eV but for two reaction energies (0.13 and 0.28 eV), whose searches probably found different products. The other 2 weren't compared. RPBE has no dispersion term, so can put a state that dispersion binds, as it does a large adsorbed molecule, far too high. The methods' agreement is therefore also counted without it. A value “on a cluster” is a hybrid's on the slab, corrected to the named method on a cluster that is cut from it, and so isn't independent of that hybrid's."], "members": [{"member": "HF", "note": "Its own record lists a doubt. Its layer is crowded, and the value includes that strain or its relief.", "r²SCAN+rVV10": 1.97, "CCSD(T) on a cluster": 2.38, "HSE06-D3(BJ)": 2.18, "rev-vdW-DF2": 1.93, "RPBE": 2.24, "ωB97M-V on a cluster": 2.2}, {"member": "H₂O", "note": "Its own record lists a doubt. Its layer is crowded, and the value includes that strain or its relief.", "r²SCAN+rVV10": 2.06, "CCSD(T) on a cluster": 2.48, "HSE06-D3(BJ)": 2.31, "rev-vdW-DF2": 2.1, "RPBE": 2.44, "ωB97M-V on a cluster": 2.32}, {"member": "NH₃", "note": "Its own record lists a doubt. It counts from an adsorbed form off the path, and 1.19 eV of it in r²SCAN+rVV10 is only the rise from there to the path's start. Its layer is crowded, and the value includes that strain or its relief.", "r²SCAN+rVV10": 1.5, "CCSD(T) on a cluster": 1.74, "HSE06-D3(BJ)": 1.73, "rev-vdW-DF2": 1.5, "RPBE": 1.64, "ωB97M-V on a cluster": 1.66}, {"member": "none", "note": "Its own record lists a doubt. Its layer is crowded, and the value includes that strain or its relief.", "r²SCAN+rVV10": 1.77, "CCSD(T) on a cluster": 2.08, "HSE06-D3(BJ)": 1.93, "rev-vdW-DF2": 1.74, "RPBE": 2.0, "ωB97M-V on a cluster": 1.93}], "agreement": {"margin": 0.03, "all methods but CCSD(T) on a cluster and RPBE and ωB97M-V on a cluster": {"on_each_member's_sign": {"agree": 4, "disagree": 0}, "on_each_pair's_order": {"agree": 6, "disagree": 0}}, "all methods": {"on_each_member's_sign": {"agree": 4, "disagree": 0}, "on_each_pair's_order": {"agree": 6, "disagree": 0}}, "HSE06-D3(BJ) against r²SCAN+rVV10": {"on_each_member's_sign": {"agree": 4, "disagree": 0}, "on_each_pair's_order": {"agree": 6, "disagree": 0}, "mean_difference": 0.213, "mean_absolute_difference_as_percent_of_the_mean_size": 11.6, "mean_absolute_difference_in_changes_between_members_as_percent_of_their_mean_size": 15.4}, "rev-vdW-DF2 against r²SCAN+rVV10": {"on_each_member's_sign": {"agree": 4, "disagree": 0}, "on_each_pair's_order": {"agree": 6, "disagree": 0}, "mean_difference": -0.0075, "mean_absolute_difference_as_percent_of_the_mean_size": 1.5, "mean_absolute_difference_in_changes_between_members_as_percent_of_their_mean_size": 14.4}, "CCSD(T) on a cluster against r²SCAN+rVV10": {"on_each_member's_sign": {"agree": 4, "disagree": 0}, "on_each_pair's_order": {"agree": 6, "disagree": 0}, "mean_difference": 0.345, "mean_absolute_difference_as_percent_of_the_mean_size": 18.9, "mean_absolute_difference_in_changes_between_members_as_percent_of_their_mean_size": 34.0}, "RPBE against r²SCAN+rVV10": {"on_each_member's_sign": {"agree": 4, "disagree": 0}, "on_each_pair's_order": {"agree": 6, "disagree": 0}, "mean_difference": 0.255, "mean_absolute_difference_as_percent_of_the_mean_size": 14.0, "mean_absolute_difference_in_changes_between_members_as_percent_of_their_mean_size": 40.4}, "ωB97M-V on a cluster against r²SCAN+rVV10": {"on_each_member's_sign": {"agree": 4, "disagree": 0}, "on_each_pair's_order": {"agree": 6, "disagree": 0}, "mean_difference": 0.202, "mean_absolute_difference_as_percent_of_the_mean_size": 11.1, "mean_absolute_difference_in_changes_between_members_as_percent_of_their_mean_size": 19.7}}}, {"quantity": "the largest rise on the whole way from the reactants to the products, any desorption included, in eV", "methods_and_checks": ["Plane-wave PAW DFT on slabs in VASP 6.6.1, with no zero-point terms. A learned potential proposed the structures, r²SCAN+rVV10 converged them, and any other method is a single point on those. Where 17 saddles from the same search were set against experiments, mostly for small molecules on silicon and metals, r²SCAN+rVV10's energy from the gas was off by 0.38 eV on average (70% of their mean size), and too low in 16. Against seven measured activation energies of eliminations from silanes, halodisilanes and germanes in the gas, r²SCAN+rVV10 with zero-point terms was off by 0.18 eV on average (8%), and missed our mark on the changes between like reactions (0.28 eV off, or about 100% of their mean size). On those molecules ωB97M-V (7%) and CCSD(T) (5%) met our marks. The highest step of one atom's removal didn't predict the measured activation energies of eight whole etches of Si and SiO₂, and missed our mark. Three of those, all by halogens or their atoms, had a stage for which no path to a stable product was found, and the other five were off by 0.8 eV on average (about 80%). These checks, and any counts of repeated searches, are from calculations in our DFT code, another code. The quickest 26 of 28 steps that were searched afresh in both codes had the same sort of outcome, though in one a search found only a part of the path. Their r²SCAN+rVV10 barriers and other energies differed by a mean 0.018 eV (under 2%), and by at most 0.05 eV but for two reaction energies (0.13 and 0.28 eV), whose searches probably found different products. The other 2 weren't compared. RPBE has no dispersion term, so can put a state that dispersion binds, as it does a large adsorbed molecule, far too high. The methods' agreement is therefore also counted without it. A value “on a cluster” is a hybrid's on the slab, corrected to the named method on a cluster that is cut from it, and so isn't independent of that hybrid's."], "members": [{"member": "HF", "note": "Its own record lists a doubt. Its layer is crowded, and the value includes that strain or its relief.", "r²SCAN+rVV10": 1.97, "CCSD(T) on a cluster": 2.38, "HSE06-D3(BJ)": 2.18, "rev-vdW-DF2": 1.93, "RPBE": 2.24, "ωB97M-V on a cluster": 2.2}, {"member": "H₂O", "note": "Its own record lists a doubt. Its layer is crowded, and the value includes that strain or its relief.", "r²SCAN+rVV10": 2.06, "CCSD(T) on a cluster": 2.48, "HSE06-D3(BJ)": 2.31, "rev-vdW-DF2": 2.1, "RPBE": 2.44, "ωB97M-V on a cluster": 2.32}, {"member": "NH₃", "note": "Its own record lists a doubt. It counts from an adsorbed form off the path, and 1.19 eV of it in r²SCAN+rVV10 is only the rise from there to the path's start. Its layer is crowded, and the value includes that strain or its relief.", "r²SCAN+rVV10": 1.5, "CCSD(T) on a cluster": 1.74, "HSE06-D3(BJ)": 1.73, "rev-vdW-DF2": 1.5, "RPBE": 1.64, "ωB97M-V on a cluster": 1.66}, {"member": "none", "note": "Its own record lists a doubt. Its layer is crowded, and the value includes that strain or its relief.", "r²SCAN+rVV10": 1.77, "CCSD(T) on a cluster": 2.08, "HSE06-D3(BJ)": 1.93, "rev-vdW-DF2": 1.74, "RPBE": 2.0, "ωB97M-V on a cluster": 1.93}], "agreement": {"margin": 0.03, "all methods but CCSD(T) on a cluster and RPBE and ωB97M-V on a cluster": {"on_each_member's_sign": {"agree": 4, "disagree": 0}, "on_each_pair's_order": {"agree": 6, "disagree": 0}}, "all methods": {"on_each_member's_sign": {"agree": 4, "disagree": 0}, "on_each_pair's_order": {"agree": 6, "disagree": 0}}, "HSE06-D3(BJ) against r²SCAN+rVV10": {"on_each_member's_sign": {"agree": 4, "disagree": 0}, "on_each_pair's_order": {"agree": 6, "disagree": 0}, "mean_difference": 0.213, "mean_absolute_difference_as_percent_of_the_mean_size": 11.6, "mean_absolute_difference_in_changes_between_members_as_percent_of_their_mean_size": 15.4}, "rev-vdW-DF2 against r²SCAN+rVV10": {"on_each_member's_sign": {"agree": 4, "disagree": 0}, "on_each_pair's_order": {"agree": 6, "disagree": 0}, "mean_difference": -0.0075, "mean_absolute_difference_as_percent_of_the_mean_size": 1.5, "mean_absolute_difference_in_changes_between_members_as_percent_of_their_mean_size": 14.4}, "CCSD(T) on a cluster against r²SCAN+rVV10": {"on_each_member's_sign": {"agree": 4, "disagree": 0}, "on_each_pair's_order": {"agree": 6, "disagree": 0}, "mean_difference": 0.345, "mean_absolute_difference_as_percent_of_the_mean_size": 18.9, "mean_absolute_difference_in_changes_between_members_as_percent_of_their_mean_size": 34.0}, "RPBE against r²SCAN+rVV10": {"on_each_member's_sign": {"agree": 4, "disagree": 0}, "on_each_pair's_order": {"agree": 6, "disagree": 0}, "mean_difference": 0.255, "mean_absolute_difference_as_percent_of_the_mean_size": 14.0, "mean_absolute_difference_in_changes_between_members_as_percent_of_their_mean_size": 40.4}, "ωB97M-V on a cluster against r²SCAN+rVV10": {"on_each_member's_sign": {"agree": 4, "disagree": 0}, "on_each_pair's_order": {"agree": 6, "disagree": 0}, "mean_difference": 0.202, "mean_absolute_difference_as_percent_of_the_mean_size": 11.1, "mean_absolute_difference_in_changes_between_members_as_percent_of_their_mean_size": 19.7}}}, {"quantity": "the saddle's energy from the gas, in eV", "methods_and_checks": ["Plane-wave PAW DFT on slabs in VASP 6.6.1, with no zero-point terms. A learned potential proposed the structures, r²SCAN+rVV10 converged them, and any other method is a single point on those. Where 17 saddles from the same search were set against experiments, mostly for small molecules on silicon and metals, r²SCAN+rVV10's energy from the gas was off by 0.38 eV on average (70% of their mean size), and too low in 16. Against seven measured activation energies of eliminations from silanes, halodisilanes and germanes in the gas, r²SCAN+rVV10 with zero-point terms was off by 0.18 eV on average (8%), and missed our mark on the changes between like reactions (0.28 eV off, or about 100% of their mean size). On those molecules ωB97M-V (7%) and CCSD(T) (5%) met our marks. The highest step of one atom's removal didn't predict the measured activation energies of eight whole etches of Si and SiO₂, and missed our mark. Three of those, all by halogens or their atoms, had a stage for which no path to a stable product was found, and the other five were off by 0.8 eV on average (about 80%). These checks, and any counts of repeated searches, are from calculations in our DFT code, another code. The quickest 26 of 28 steps that were searched afresh in both codes had the same sort of outcome, though in one a search found only a part of the path. Their r²SCAN+rVV10 barriers and other energies differed by a mean 0.018 eV (under 2%), and by at most 0.05 eV but for two reaction energies (0.13 and 0.28 eV), whose searches probably found different products. The other 2 weren't compared. RPBE has no dispersion term, so can put a state that dispersion binds, as it does a large adsorbed molecule, far too high. The methods' agreement is therefore also counted without it. A value “on a cluster” is a hybrid's on the slab, corrected to the named method on a cluster that is cut from it, and so isn't independent of that hybrid's."], "members": [{"member": "HF", "note": "Its own record lists a doubt. Its layer is crowded, and the value includes that strain or its relief.", "r²SCAN+rVV10": 1.02, "CCSD(T) on a cluster": 1.63, "HSE06-D3(BJ)": 1.34, "rev-vdW-DF2": 1.06, "RPBE": 1.83, "ωB97M-V on a cluster": 1.38}, {"member": "H₂O", "note": "Its own record lists a doubt. Its layer is crowded, and the value includes that strain or its relief.", "r²SCAN+rVV10": 0.92, "CCSD(T) on a cluster": 1.49, "HSE06-D3(BJ)": 1.25, "rev-vdW-DF2": 1.03, "RPBE": 2.02, "ωB97M-V on a cluster": 1.28}, {"member": "NH₃", "note": "Its own record lists a doubt. Its layer is crowded, and the value includes that strain or its relief.", "r²SCAN+rVV10": 0.27, "CCSD(T) on a cluster": 0.66, "HSE06-D3(BJ)": 0.52, "rev-vdW-DF2": 0.3, "RPBE": 1.14, "ωB97M-V on a cluster": 0.53}, {"member": "none", "note": "Its own record lists a doubt. Its layer is crowded, and the value includes that strain or its relief.", "r²SCAN+rVV10": 1.34, "CCSD(T) on a cluster": 1.74, "HSE06-D3(BJ)": 1.54, "rev-vdW-DF2": 1.35, "RPBE": 1.82, "ωB97M-V on a cluster": 1.56}], "agreement": {"margin": 0.03, "all methods but CCSD(T) on a cluster and RPBE and ωB97M-V on a cluster": {"on_each_member's_sign": {"agree": 4, "disagree": 0}, "on_each_pair's_order": {"agree": 5, "disagree": 0, "too_close_to_tell": 1}}, "all methods": {"on_each_member's_sign": {"agree": 4, "disagree": 0}, "on_each_pair's_order": {"agree": 3, "disagree": 2, "too_close_to_tell": 1}}, "HSE06-D3(BJ) against r²SCAN+rVV10": {"on_each_member's_sign": {"agree": 4, "disagree": 0}, "on_each_pair's_order": {"agree": 6, "disagree": 0}, "mean_difference": 0.275, "mean_absolute_difference_as_percent_of_the_mean_size": 31.0, "mean_absolute_difference_in_changes_between_members_as_percent_of_their_mean_size": 13.9}, "rev-vdW-DF2 against r²SCAN+rVV10": {"on_each_member's_sign": {"agree": 4, "disagree": 0}, "on_each_pair's_order": {"agree": 5, "disagree": 0, "too_close_to_tell": 1}, "mean_difference": 0.0475, "mean_absolute_difference_as_percent_of_the_mean_size": 5.4, "mean_absolute_difference_in_changes_between_members_as_percent_of_their_mean_size": 9.4}, "CCSD(T) on a cluster against r²SCAN+rVV10": {"on_each_member's_sign": {"agree": 4, "disagree": 0}, "on_each_pair's_order": {"agree": 6, "disagree": 0}, "mean_difference": 0.492, "mean_absolute_difference_as_percent_of_the_mean_size": 55.5, "mean_absolute_difference_in_changes_between_members_as_percent_of_their_mean_size": 25.1}, "RPBE against r²SCAN+rVV10": {"on_each_member's_sign": {"agree": 4, "disagree": 0}, "on_each_pair's_order": {"agree": 3, "disagree": 2, "too_close_to_tell": 1}, "mean_difference": 0.815, "mean_absolute_difference_as_percent_of_the_mean_size": 91.8, "mean_absolute_difference_in_changes_between_members_as_percent_of_their_mean_size": 58.0}, "ωB97M-V on a cluster against r²SCAN+rVV10": {"on_each_member's_sign": {"agree": 4, "disagree": 0}, "on_each_pair's_order": {"agree": 6, "disagree": 0}, "mean_difference": 0.3, "mean_absolute_difference_as_percent_of_the_mean_size": 33.8, "mean_absolute_difference_in_changes_between_members_as_percent_of_their_mean_size": 15.7}}}, {"quantity": "the adsorption energy, in eV"}, {"quantity": "the reaction energy, in eV", "methods_and_checks": ["Plane-wave PAW DFT on slabs in VASP 6.6.1, with no zero-point terms. A learned potential proposed the structures, r²SCAN+rVV10 converged them, and any other method is a single point on those. Where 17 saddles from the same search were set against experiments, mostly for small molecules on silicon and metals, r²SCAN+rVV10's energy from the gas was off by 0.38 eV on average (70% of their mean size), and too low in 16. Against seven measured activation energies of eliminations from silanes, halodisilanes and germanes in the gas, r²SCAN+rVV10 with zero-point terms was off by 0.18 eV on average (8%), and missed our mark on the changes between like reactions (0.28 eV off, or about 100% of their mean size). On those molecules ωB97M-V (7%) and CCSD(T) (5%) met our marks. The highest step of one atom's removal didn't predict the measured activation energies of eight whole etches of Si and SiO₂, and missed our mark. Three of those, all by halogens or their atoms, had a stage for which no path to a stable product was found, and the other five were off by 0.8 eV on average (about 80%). These checks, and any counts of repeated searches, are from calculations in our DFT code, another code. The quickest 26 of 28 steps that were searched afresh in both codes had the same sort of outcome, though in one a search found only a part of the path. Their r²SCAN+rVV10 barriers and other energies differed by a mean 0.018 eV (under 2%), and by at most 0.05 eV but for two reaction energies (0.13 and 0.28 eV), whose searches probably found different products. The other 2 weren't compared. RPBE has no dispersion term, so can put a state that dispersion binds, as it does a large adsorbed molecule, far too high. The methods' agreement is therefore also counted without it. A value “on a cluster” is a hybrid's on the slab, corrected to the named method on a cluster that is cut from it, and so isn't independent of that hybrid's. A relay comes back unchanged, so it can't change this energy. Any differences here only show which forms of the surface and the product each case's search found."], "members": [{"member": "HF", "note": "Its own record lists a doubt. Its layer is crowded, and the value includes that strain or its relief. It's to the lowest product found. The path's own is -1.66 eV in r²SCAN+rVV10.", "r²SCAN+rVV10": -2.34, "HSE06-D3(BJ)": -2.18, "rev-vdW-DF2": -2.22, "RPBE": -2.57}, {"member": "H₂O", "note": "Its own record lists a doubt. Its layer is crowded, and the value includes that strain or its relief. It's to the lowest product found. The path's own is -1.66 eV in r²SCAN+rVV10.", "r²SCAN+rVV10": -2.34, "HSE06-D3(BJ)": -2.17, "rev-vdW-DF2": -2.22, "RPBE": -2.58}, {"member": "NH₃", "note": "Its own record lists a doubt. Its layer is crowded, and the value includes that strain or its relief. It's to the lowest product found. The path's own is -1.99 eV in r²SCAN+rVV10.", "r²SCAN+rVV10": -2.34, "HSE06-D3(BJ)": -2.18, "rev-vdW-DF2": -2.22, "RPBE": -2.57}, {"member": "none", "note": "Its own record lists a doubt. Its layer is crowded, and the value includes that strain or its relief.", "r²SCAN+rVV10": -2.34, "CCSD(T) on a cluster": -2.28, "HSE06-D3(BJ)": -2.18, "rev-vdW-DF2": -2.22, "RPBE": -2.57, "ωB97M-V on a cluster": -2.25}], "agreement": {"margin": 0.03, "all methods but RPBE and CCSD(T) on a cluster and ωB97M-V on a cluster": {"on_each_member's_sign": {"agree": 4, "disagree": 0}, "on_each_pair's_order": {"agree": 0, "disagree": 0, "too_close_to_tell": 6}}, "all methods": {"on_each_member's_sign": {"agree": 4, "disagree": 0}, "on_each_pair's_order": {"agree": 0, "disagree": 0, "too_close_to_tell": 6}}, "HSE06-D3(BJ) against r²SCAN+rVV10": {"on_each_member's_sign": {"agree": 4, "disagree": 0}, "on_each_pair's_order": {"agree": 0, "disagree": 0, "too_close_to_tell": 6}, "mean_difference": 0.162, "mean_absolute_difference_as_percent_of_the_mean_size": 6.9, "mean_absolute_difference_in_changes_between_members_as_percent_of_their_mean_size": null}, "rev-vdW-DF2 against r²SCAN+rVV10": {"on_each_member's_sign": {"agree": 4, "disagree": 0}, "on_each_pair's_order": {"agree": 0, "disagree": 0, "too_close_to_tell": 6}, "mean_difference": 0.12, "mean_absolute_difference_as_percent_of_the_mean_size": 5.1, "mean_absolute_difference_in_changes_between_members_as_percent_of_their_mean_size": null}, "RPBE against r²SCAN+rVV10": {"on_each_member's_sign": {"agree": 4, "disagree": 0}, "on_each_pair's_order": {"agree": 0, "disagree": 0, "too_close_to_tell": 6}, "mean_difference": -0.233, "mean_absolute_difference_as_percent_of_the_mean_size": 9.9, "mean_absolute_difference_in_changes_between_members_as_percent_of_their_mean_size": null}}}]}